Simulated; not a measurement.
{"kind": "a ferroelectric domain wall in a random alloy", "material": "Al₀.₇₄₁Mg₀.₁₃₀Zr₀.₁₃₀N", "phase": "wurtzite (P6₃mc), whose non-polar parent has flat hexagonal layers. That phase is assumed, and needn't be the stable one, nor switch in practice", "condition": "on its own relaxed lattice", "wall": "180° wall on (10-10), the zigzag inversion boundary IDB*", "method": "Plane-wave PAW DFT at 0 K, with no applied field and no zero-point energy, in the DFT code, whose builds are named with the runs below. The main method is r²SCAN+rVV10, on whose forces the structures were relaxed. The periodic cell has 216 sites and two walls, and is 25 Å long. It holds one random arrangement (number 1), with the guests spread evenly over the planes, and its lattice is the single domain's, relaxed in the host's shape. The wall's energy is the mean of four walls, from two cells in which the domains have changed places, so that the alloy's local preference for either domain cancels. One wall was then put at four places, 2.8 Å apart, which climbing elastic bands join, with the wall held flat, so that all the rows of atoms in one plane reverse together. A wall that moves row by row meets lower barriers. The learned potential PET-MAD proposed starts and steps. It relaxed 6 shaken copies of each single domain, 11 of each place of the wall and several starting paths for each band, and DFT tried the lowest. A copy of a single domain in which a row had reversed wasn't counted, though in a rich alloy one can be lower. The values in r²SCAN, PBEsol, LDA and HSE06 are single points on the main method's structures, stretched as each one's lattice of the pure host is, which tend to agree better than separate relaxations would. In a rich alloy the pure host's stretch leaves the other methods under stress. The DFT code's energies are on a shifted 2×2×1 k-mesh, at a cutoff of 540 eV (510 in HSE06). Its search for lower electronic states was on for each of those points, which were closed shells, without spin.", "numerical_checks": "One arrangement in a small cell is only a sample. Along one series of AlScN the wall's energy strayed from a smooth trend by up to about 20%. Barriers hold only for the cell that is named, since in AlN eight lone defects' effects on one changed by 100% of their mean size, on average, in a cell of twice the area.", "series": ["The 180° wall on (10-10), the zigzag inversion boundary IDB*, in AlN alloyed with Mg and Zr in the ratio 1:1, in arrangement 1, changing the share of its Al that is replaced", "The 180° wall on (10-10), the zigzag inversion boundary IDB*, in AlN with about 25% of its Al replaced, in arrangement 1, changing the guests"], "lab_check": "No measured barrier or binding energy was found, nor any directly measured wall energy, so those are unchecked. The main method met five of six marks on walls' structure and gap, which were set beforehand. At GaN's (10-10) wall one domain's Ga layers lie 7.5 pm along c from the other's N layers, against a measured 8 ± 1 (7% less), and the wall expands by 4.7 pm, against 0 ± 4, which is the miss (1.7% of the planes' spacing; Labat et al., doi:10.1021/acsnano.5b03857). That plane is lower than (11-20), as is seen. The gap there is unchanged within 0.4%, where luminescence suggests a fall of 0.55% (arXiv:1607.04036). That met its mark only barely, so small changes of a gap shouldn't be trusted. In GaN with 31% Sc, the steps between facing columns are 2% larger for the metals, and 15% smaller for N, than those imaged in a film that its authors modelled at that share (arXiv:2312.08645).", "wall_energy_mJ_per_m2": {"r²SCAN+rVV10": 170, "r²SCAN": 161, "PBEsol": 161, "LDA": 170, "HSE06": 158}, "mean_barrier_of_the_three_steps_in_both_directions_mJ_per_m2": {"r²SCAN+rVV10": 339, "r²SCAN": 338, "PBEsol": 307, "LDA": 323, "HSE06": 331}, "agreement": "The methods agree on the sign of the wall's energy, and span 7% of the largest value. The methods agree on the sign of the mean barrier to one step of the wall, and span 9% of the largest value.", "frame": "The wall lies in the xy plane, with the domain A above it and B below, and a step moves it upwards, so that B grows. From the non-polar parent, A's cations are shifted against its anions towards +x, and B's towards −x, and at a 90° wall both towards +z as well. A row is a line of atoms along x.", "steps": [{"band": 1, "cations_in_the_rows_that_reverse": {"Al": 9, "Zr": 2, "Mg": 1}, "barrier_upwards_and_downwards_eV": {"r²SCAN+rVV10": [1.929, 2.602], "r²SCAN": [1.931, 2.6], "PBEsol": [1.764, 2.379], "LDA": [1.819, 2.454], "HSE06": [1.903, 2.558]}}, {"band": 2, "cations_in_the_rows_that_reverse": {"Al": 8, "Mg": 2, "Zr": 2}, "barrier_upwards_and_downwards_eV": {"r²SCAN+rVV10": [2.088, 1.825], "r²SCAN": [2.095, 1.828], "PBEsol": [1.913, 1.674], "LDA": [1.968, 1.734], "HSE06": [2.041, 1.784]}}, {"band": 3, "cations_in_the_rows_that_reverse": {"Al": 9, "Mg": 2, "Zr": 1}, "barrier_upwards_and_downwards_eV": {"r²SCAN+rVV10": [2.122, 1.686], "r²SCAN": [2.12, 1.689], "PBEsol": [1.929, 1.523], "LDA": [2.009, 1.592], "HSE06": [2.065, 1.623]}}], "in_r²SCAN+rVV10": {"lattice_Å": {"a": 3.216, "c": 5.008}, "shift_between_the_domains_as_a_share_of_the_pure_host's": 0.934, "wall's_area_in_the_cell_Å2": 96.6, "pure_host's_wall_energy_mJ_per_m2": 257, "bonds_and_charges": {"about": "An ion's neighbours are the counter-ions within 1.27 times the mean of its three shortest bonds.", "in_a_single_domain": {"Al": {"ions_by_number_of_neighbours": {"4": 80}, "shortest_mean_longest_bond_Å": [1.785, 1.905, 2.024], "least_and_most_Bader_charge": [2.48, 2.5]}, "N": {"least_and_most_Bader_charge": [-2.5, -2.02]}, "Mg": {"ions_by_number_of_neighbours": {"4": 14}, "shortest_mean_longest_bond_Å": [1.964, 2.061, 2.233], "least_and_most_Bader_charge": [1.69, 1.7]}, "Zr": {"ions_by_number_of_neighbours": {"4": 13, "5": 1}, "shortest_mean_longest_bond_Å": [1.958, 2.071, 2.423], "least_and_most_Bader_charge": [2.28, 2.33]}}, "within_2.9_Å_of_the_walls": {"Al": {"ions_by_number_of_neighbours": {"4": 35}, "shortest_mean_longest_bond_Å": [1.785, 1.899, 2.062], "least_and_most_Bader_charge": [2.49, 2.5]}, "N": {"least_and_most_Bader_charge": [-2.51, -2.09]}, "Mg": {"ions_by_number_of_neighbours": {"3": 1, "4": 5}, "shortest_mean_longest_bond_Å": [1.975, 2.057, 2.171], "least_and_most_Bader_charge": [1.69, 1.7]}, "Zr": {"ions_by_number_of_neighbours": {"4": 5, "5": 2}, "shortest_mean_longest_bond_Å": [1.944, 2.098, 2.572], "least_and_most_Bader_charge": [2.28, 2.34]}}}}, "gap_on_the_k-mesh,_which_misses_Γ,_in_a_single_domain_and_with_the_walls_eV": {"r²SCAN+rVV10": [2.92, 2.97], "HSE06": [3.73, 3.76]}, "structure_in_r²SCAN+rVV10": {"about": "The atoms within 2.9 Å of the plane where the domains were joined, in Å.", "cell": [[10.016, 0.0, 0.0], [0.0, 9.649, 0.0], [0.038, 1.552, 25.082]], "atoms": ["Al -0.321 6.289 -1.909", "N 2.806 6.574 -1.870", "Al -0.305 0.050 -1.963", "N 2.577 -0.036 -1.879", "Al -0.336 3.305 -1.897", "N 2.802 3.097 -1.943", "Al 4.624 6.366 -1.808", "N 7.754 6.260 -1.932", "Zr 4.652 0.044 -1.772", "N 7.739 0.122 -1.946", "Al 4.637 3.241 -1.858", "N 7.754 3.253 -1.903", "Al 2.035 7.984 -1.045", "N -0.024 8.022 -0.947", "Al 2.019 1.658 -1.090", "N 0.138 1.641 -1.179", "Mg 2.274 4.824 -0.947", "N 0.143 4.825 -0.892", "Zr 7.522 8.024 -0.935", "N 5.345 7.943 -0.889", "Al 7.324 1.707 -0.969", "N 5.381 1.726 -0.917", "Al 7.127 4.739 -1.004", "N 5.196 4.809 -0.969", "Al 0.291 8.019 0.997", "N 2.200 7.959 0.829", "Mg 0.143 1.648 0.887", "N 2.250 1.567 0.731", "Al 0.429 4.819 0.987", "N 2.279 4.931 1.091", "Al 5.372 8.057 1.027", "N 7.288 8.158 1.119", "Al 5.472 1.659 0.994", "N 7.442 1.593 0.933", "Al 5.244 4.744 0.937", "N 7.206 4.689 0.868", "Zr 2.708 9.688 1.842", "N -0.181 9.537 1.975", "Mg 2.837 3.174 1.798", "N -0.264 3.356 1.915", "Al 2.864 6.460 1.804", "N -0.197 6.443 1.902", "Al 7.941 9.735 1.972", "N 4.843 9.671 1.829", "Al 7.895 3.204 1.870", "N 4.861 3.171 1.757", "Zr 7.772 6.322 1.944", "N 4.841 6.457 1.857"]}, "run_times": ["r²SCAN+rVV10 relaxation of the unit cell, with starts or steps proposed by the learned potential PET-MAD, and its Berry phases (4 atoms): 26 s on 8 vCPUs (AMD EPYC).", "r²SCAN+rVV10 relaxations and elastic bands of a clean wall in the DFT code, with starts or steps proposed by the learned potential PET-MAD (36 atoms): 259 s on 8 vCPUs (AMD EPYC).", "r²SCAN+rVV10 single points, with a search for lower electronic states (36 atoms): 39 s on 8 vCPUs (AMD EPYC).", "r²SCAN+rVV10 relaxations of the alloy's two single domains, in the DFT code, with starts or steps proposed by the learned potential PET-MAD (216 atoms): 393 s on 16 vCPUs (AMD EPYC).", "r²SCAN+rVV10 relaxations of the alloy with the wall at one place, in the DFT code, with starts or steps proposed by the learned potential PET-MAD, 5 runs (216 atoms): 302 to 470 s each on 16 vCPUs (AMD EPYC).", "r²SCAN+rVV10 elastic bands of one step of the wall, in the DFT code, with starts or steps proposed by the learned potential PET-MAD, 3 runs (216 atoms): 1,685 to 2,156 s each on 16 vCPUs (AMD EPYC).", "r²SCAN+rVV10 single points, with a search for lower electronic states (216 atoms): 1,358 s on 16 vCPUs (AMD EPYC).", "r²SCAN relaxation of the unit cell, with starts or steps proposed by the learned potential PET-MAD, and its Berry phases (4 atoms): 22 s on 8 vCPUs (AMD EPYC).", "r²SCAN single points, with a search for lower electronic states (216 atoms): 1,328 s on 16 vCPUs (AMD EPYC).", "PBEsol relaxation of the unit cell, with starts or steps proposed by the learned potential PET-MAD, and its Berry phases (4 atoms): 20 s on 8 vCPUs (AMD EPYC).", "PBEsol single points, with a search for lower electronic states (216 atoms): 291 s on 16 vCPUs (AMD EPYC).", "LDA relaxation of the unit cell, with starts or steps proposed by the learned potential PET-MAD, and its Berry phases (4 atoms): 17 s on 8 vCPUs (AMD EPYC).", "LDA single points, with a search for lower electronic states (216 atoms): 357 s on 16 vCPUs (AMD EPYC).", "HSE06 relaxation of the unit cell, with starts or steps proposed by the learned potential PET-MAD (4 atoms): 19 s on 8 vCPUs (AMD EPYC).", "HSE06 single points, with a search for lower electronic states (216 atoms): 140 s on one H200."]}